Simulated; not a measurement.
{"formula": "Pb5Ge3O11", "space_group": "P-6", "property": "Bader charges", "method": {"name": "r²SCAN, with Bader's analysis of the density", "program": "our DFT code", "known_error": "In our tests on over 100 crystals, our DFT code's and VASP's mean charges of an element differed by 0.01 e in the median, and by about 0.3 e at most, in perchlorates, where our DFT code's match a calculation with all the electrons."}, "notes": ["Sites are numbered by element in the order of the structure's list, and are given only where an element's atoms differ by 0.05 e or more.", "A Bader charge is not an oxidation state: in a salt it's usually smaller, and in an alloy it also counts how the atoms share the space.", "Our own script averages the atoms' charges, and gives any maximum of the density on a bond between two like atoms of a non-metal or metalloid to those atoms.", "The values leave out spin–orbit coupling.", "The remaining notes are on the crystal's structure and ground state.", "The gap in r²SCAN is typically 20 to 30% too narrow, by our tests.", "With spin–orbit coupling a gap in r²SCAN is usually too narrow, so it needn't be nearer the real one than the gap without."], "caution": "The crystal's structure or ground state is in some doubt; see the notes after the results.", "structure": {"cell": {"a": 10.246, "c": 10.697}, "sites": [["Pb", "1a", 0, 0, 0], ["Pb", "1c", "1/3", "2/3", 0], ["Pb", "2g", 0, 0, 0.3256], ["Pb", "2h", "1/3", "2/3", 0.3385], ["Pb", "3k", 0.4116, 0.0797, 0.5], ["Pb", "6l", 0.4049, 0.3332, 0.183], ["Ge", "3k", 0.0507, 0.724, 0.5], ["Ge", "6l", 0.0601, 0.3486, 0.1526], ["O", "3j", 0.0236, 0.4015, 0], ["O", "3k", 0.08, 0.2494, 0.5], ["O", "3k", 0.1482, 0.6237, 0.5], ["O", "6l", 0.1795, 0.0248, 0.1656], ["O", "6l", 0.1827, 0.7412, 0.1598], ["O", "6l", 0.3239, 0.2492, 0.3736], ["O", "6l", 0.4327, 0.0088, 0.2635]], "relaxed_in": "r²SCAN", "starting_structure": "a calculated one from the Materials Project"}, "values": {"mean_charges_e": {"Pb": 1.4, "Ge": 2.42, "O": -1.3}, "charges_of_unlike_sites_e": {"Pb1": 1.43, "Pb2": 1.44, "Pb3": 1.46, "Pb4": 1.44, "Pb5": 1.43, "Pb6": 1.35}, "mean_basin_volumes_Å3": {"Pb": 25.0, "Ge": 8.1, "O": 15.5}}, "ground_state": {"method": "r²SCAN", "program": "our DFT code", "energy_above_hull_meV_per_atom": 1, "magnetic_order": "none"}, "notes_on_the_results": {"notes": ["The remaining notes are on the crystal's structure and ground state.", "The ground state's band edges weren't searched for again with spin–orbit coupling, so its gap with that may be too wide."]}, "run_times": {"this_property": ["Our DFT code, r²SCAN single point with Bader charges (57 atoms, 4×4×4 k-mesh): 77 s on 16 vCPUs (Intel Xeon)."]}}